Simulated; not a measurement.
{"formula": "Ag3(NO3)2(N3)", "space_group": "Cmc2_1", "property": "Bader charges", "method": {"name": "r²SCAN, with Bader's analysis of the density", "program": "our DFT code", "known_error": "In our tests on over 100 crystals, our DFT code's and VASP's mean charges of an element differed by 0.01 e in the median, and by about 0.3 e at most, in perchlorates, where our DFT code's match a calculation with all the electrons."}, "notes": ["Sites are numbered by element in the order of the structure's list, and are given only where an element's atoms differ by 0.05 e or more.", "A Bader charge is not an oxidation state: in a salt it's usually smaller, and in an alloy it also counts how the atoms share the space.", "Our own script averages the atoms' charges, and gives any maximum of the density on a bond between two like atoms of a non-metal or metalloid to those atoms.", "The remaining notes are on the crystal's structure and ground state.", "r²SCAN makes azides too stable beside N₂. So an azide can seem stable though the real one would release energy by giving off N₂.", "r²SCAN puts Cu's and Ag's filled d levels too high, so such a compound's gap is typically 0.8 to 1.5 eV too narrow, and can close."], "structure": {"cell": {"a": 13.205, "b": 5.857, "c": 9.278}, "sites": [["Ag", "4a", 0, 0.0774, 0], ["Ag", "8b", 0.1374, 0.4087, 0.4387], ["N", "4a", 0, 0.2939, 0.5876], ["N", "4a", 0, 0.3234, 0.713], ["N", "4a", 0, 0.3585, 0.8378], ["N", "8b", 0.1979, 0.1288, 0.1697], ["O", "8b", 0.1122, 0.1676, 0.2238], ["O", "8b", 0.2016, 0.0614, 0.0399], ["O", "8b", 0.2235, 0.3416, 0.7399]], "relaxed_in": "r²SCAN", "starting_structure": "a measured one from the Crystallography Open Database"}, "values": {"mean_charges_e": {"Ag": 0.75, "N": 0.22, "O": -0.56}, "charges_of_unlike_sites_e": {"N1": -0.26, "N2": -0.15, "N3": -0.25, "N4": 0.88}, "mean_basin_volumes_Å3": {"Ag": 18.9, "N": 8.7, "O": 13.1}}, "ground_state": {"method": "r²SCAN", "program": "our DFT code", "energy_above_hull_meV_per_atom": 168, "magnetic_order": "none"}, "run_times": {"this_property": ["Our DFT code, r²SCAN single point with Bader charges (28 atoms, 120 k-points): 18 s on 16 vCPUs (AMD EPYC)."]}}